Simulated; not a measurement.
{"formula": "Na3SbO3", "space_group": "I-43m", "property": "point defect", "of": {"defect": "Te on Sb's site"}, "method": {"name": "DD-RSH-CAM supercell at one k-point, with the atoms held where r²SCAN left them after a search in PBEsol, and corrected for its size", "program": "VASP 6.6.1, with our DFT code for the band gap and the permittivities, and pydefect 0.10.1 for the correction", "known_error": "Seventeen donors' levels were 0.19 eV from measured ones on average, but the six deeper than 0.1 eV were 0.4 off and the worst 1.7."}, "notes": ["Only the nearest neighbours are listed, so longer bonds may be left out.", "The remaining notes are on the crystal's structure and ground state.", "The gap in r²SCAN is typically 20 to 30% too narrow, by our tests."], "caution": "Some of these results are doubtful; see the notes after them.", "structure": {"cell": {"a": 9.465}, "sites": [["Na", "24g", 0.1216, 0.1216, 0.3972], ["Sb", "8c", 0.3547, 0.3547, 0.3547], ["O", "24g", 0.1304, 0.1304, 0.6486]], "relaxed_in": "r²SCAN", "starting_structure": "a calculated one from the Materials Project"}, "values": {"host_band_gap_eV": 5.48, "stable_charges": [1, 0, -1, -2], "transition_levels": [{"charges": "+1/0", "above_valence_band_eV": 3.96, "below_conduction_band_eV": 1.51}, {"charges": "0/-1", "above_valence_band_eV": 4.83, "below_conduction_band_eV": 0.65}, {"charges": "-1/-2", "above_valence_band_eV": 5.21, "below_conduction_band_eV": 0.27}]}, "ground_state": {"method": "r²SCAN", "program": "our DFT code", "energy_above_hull_meV_per_atom": 0, "magnetic_order": "none"}, "notes_on_the_results": {"notes": ["Charges from +1 to −3 were calculated, in a supercell of 56 atoms whose images lie 9.5 Å apart. There, at one mean-value k-point, away from Γ, VASP relaxed 15 defect structures with PBEsol, and then, with r²SCAN, the best at each charge that the defect held. A relaxation stops, often at its first step in the second functional, once it is predicted to gain under 4 meV more in the first or 8 meV in the second, and that gain is counted. One that runs out of steps may have up to 50 meV left. The size correction (after Kumagai and Oba) uses a static permittivity of 6.5.", "VASP then ran DD-RSH-CAM on five of the defect's structures and on the perfect cell, with the atoms held. Those are the states that were stable in r²SCAN or might become so, and the hybrid hasn't tested any other charge. The valence-band top is the perfect cell's highest level, moved by r²SCAN's step from its k-point to the true top, and the gap of 5.5 eV is DD-RSH-CAM's by our DFT code. These values leave out spin–orbit coupling, which narrows the ground state's gap by 0.05 eV. DD-RSH-CAM's share of exact exchange falls from 100% at short range to 31% at long range, which is the inverse of the crystal's electronic permittivity, and is half way between at 0.4 Å.", "As the Fermi level rises through the gap, the defect's charge goes from +1 to 0, then −1, then −2. (+1/0) lies 3.96 eV above the valence-band top and 1.51 eV below the conduction-band bottom. (0/−1) lies 4.83 eV above the valence-band top and 0.65 eV below the conduction-band bottom. (−1/−2) lies 5.21 eV above the valence-band top and 0.27 eV below the conduction-band bottom.", "Counting from the valence-band top, the study from r²SCAN's energies, in HSE06's gap of 4.1 eV, has (+1/0) at 2.71 eV; (0/−1) at 3.53 eV. That puts (+1/0) 1.38 eV and (0/−1) 0.56 eV below HSE06's conduction-band bottom.", "At a charge of +1, it has 3 O at 1.89 Å, where Sb had 3 O at 1.96 Å. At a charge of 0, with one unpaired electron and 61% of the atoms' spin on one Te and one O, it has 3 O at 1.94 to 1.99 Å, where Sb had 3 O at 1.96 Å. At a charge of −1, it has 3 O at 1.99 to 2.18 Å, where Sb had 3 O at 1.96 Å, and lies 0.4 Å off the site. At a charge of −2, with one unpaired electron and 76% of the atoms' spin on one Te and two O, it has 2 O at 2.06 to 2.11 Å, where Sb had 3 O at 1.96 Å (of which 1 O is now 2.87 Å away), and lies 0.6 Å off the site.", "At a charge of +1, DD-RSH-CAM leaves a force of 2.0 eV/Å, net of any in the perfect cell, on an atom, so that state might gain up to some tenths of an eV by relaxing.", "That near the conduction-band bottom, and at so high a charge, (−1/−2) may not lie in the gap at all, given the error of the correction for the cell's size.", "In the study in r²SCAN, the last electron at a charge of −1 and −2 is bound hardly more deeply, if at all, than one that traps itself in the perfect crystal, which gains perhaps 0.51 eV with its self-interaction avoided. So it may belong or pass to the host, and those charges may not be stable. In our tests on nine oxides of Zn, Cd or main-group metals, DD-RSH-CAM's gap was always wider than the measured one, by 0.7 eV on average. So this gap may be too wide, and levels may lie nearer one edge or both than is given."]}, "run_times": {"this_property": ["Our DFT code, r²SCAN DFPT permittivity and Born charges with their ground state (28 atoms, 3×3×3 k-mesh, further k-points of its own for the field's response): 16 s on 16 vCPUs (AMD EPYC).", "Our DFT code, RPA@r²SCAN dielectric matrix at one q-point with its ground state (28 atoms, 1 k-point, 1,769 empty bands, 150 eV screening cutoff): 62 s on 16 vCPUs (Intel Xeon).", "Our DFT code, DD-RSH-CAM single point (28 atoms, 3×3×3 k-mesh): 59 s on 16 vCPUs (Intel Xeon).", "Our DFT code, DD-RSH-CAM's screened stand-in single point with band energies (28 atoms, 3×3×3 k-mesh, bands at 2 k-points): 60 s on 16 vCPUs (AMD EPYC).", "Our DFT code, HSE06 single point with band energies (28 atoms, 3×3×3 k-mesh, bands at 2 k-points): 69 s on 16 vCPUs (AMD EPYC).", "Our DFT code, r²SCAN single point with band energies (28 atoms, 4×4×4 k-mesh, bands at 4 k-points): 17 s on 4 vCPUs (AMD EPYC).", "Our DFT code, r²SCAN DFPT Γ-point phonons, permittivity and Born charges with their ground state (28 atoms, 3×3×3 k-mesh, further k-points of its own for the field's response): 50 s on 16 vCPUs (AMD EPYC).", "pydefect, finite-size charge corrections, 21 runs: 2 to 3 s each on 4 vCPUs (AMD EPYC), summing to 53 s.", "Its runs, timed or not, include those on the perfect crystal, and the semilocal search for the defect's structures."]}}